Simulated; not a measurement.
{"formula": "C17H18N4S", "space_group": "P-1", "property": "effective masses", "method": {"name": "r²SCAN+rVV10 without spin–orbit coupling or phonons, as the bare bands' conductivity masses, averaged over each edge's carriers at 300 K", "program": "The DFT code and BoltzTraP2 26.3.1"}, "notes": ["A carrier's mass is the harmonic mean over directions.", "The distance to the next band is the least at one k-point, among the states within 0.1 eV of the edge.", "A density-of-states mass gives the effective density of states at 300 K, and can lie under the conductivity mass where a band isn't parabolic.", "Coordinates of k are in the reciprocal axes of the conventional cell.", "The remaining notes are on the crystal's structure and ground state.", "In a crystal of molecules, the gap in r²SCAN+rVV10 was typically 35 to 45% narrower than by G₀W₀ in our tests."], "caution": "Some of these results are doubtful; see the notes after them.", "structure": {"cell": {"a": 7.233, "b": 8.432, "c": 12.941, "alpha": 78.06, "beta": 80.36, "gamma": 88.03}, "sites": [["C", "2i", 0.0014, 0.4674, 0.1646], ["C", "2i", 0.0275, 0.4153, 0.3516], ["C", "2i", 0.0217, 0.4823, 0.7384], ["C", "2i", 0.0751, 0.3143, 0.158], ["C", "2i", 0.1018, 0.2612, 0.3461], ["C", "2i", 0.1288, 0.2131, 0.5443], ["C", "2i", 0.125, 0.2121, 0.2473], ["C", "2i", 0.1588, 0.1547, 0.441], ["C", "2i", 0.26, 0.9751, 0.0146], ["C", "2i", 0.2691, 0.8075, 0.0437], ["C", "2i", 0.3099, 0.0509, 0.9077], ["C", "2i", 0.3242, 0.7156, 0.9661], ["C", "2i", 0.3668, 0.9601, 0.8302], ["C", "2i", 0.3718, 0.7902, 0.8581], ["C", "2i", 0.3699, 0.7723, 0.5024], ["C", "2i", 0.4165, 0.6944, 0.7741], ["C", "2i", 0.4835, 0.5233, 0.7974], ["H", "2i", -0.0087, 0.5433, 0.5736], ["H", "2i", -0.0172, 0.2498, 0.5642], ["H", "2i", 0.0375, 0.4529, 0.9057], ["H", "2i", 0.0779, 0.363, 0.7324], ["H", "2i", 0.0907, 0.2742, 0.0825], ["H", "2i", 0.1587, 0.1226, 0.6128], ["H", "2i", 0.1837, 0.0932, 0.243], ["H", "2i", 0.2183, 0.3183, 0.5374], ["H", "2i", 0.2189, 0.0457, 0.0756], ["H", "2i", 0.2336, 0.7479, 0.1271], ["H", "2i", 0.2849, 0.9478, 0.5822], ["H", "2i", 0.3091, 0.1822, 0.8847], ["H", "2i", 0.3242, 0.5846, 0.9902], ["H", "2i", 0.3717, 0.4852, 0.2426], ["H", "2i", 0.4124, 0.0202, 0.7477], ["H", "2i", 0.3987, 0.4443, 0.7669], ["H", "2i", 0.4733, 0.5774, 0.5992], ["H", "2i", 0.4803, 0.4764, 0.8824], ["N", "2i", 0.2344, 0.0187, 0.4252], ["N", "2i", 0.2933, 0.919, 0.5087], ["N", "2i", 0.3888, 0.7688, 0.6803], ["N", "2i", 0.4228, 0.6936, 0.596], ["S", "2i", 0.3968, 0.6903, 0.3934]], "relaxed_in": "r²SCAN+rVV10", "starting_structure": "a measured one from the Crystallography Open Database"}, "values": {"electron_mass_mₑ": 2.6, "electron_masses_by_direction_mₑ": {"at 20° from the normal to the ac plane": 1.3, "at 9° from the normal to the ab plane": 3.5, "at 19° from a": 10}, "electron_density_of_states_mass_mₑ": 4.0, "effective_density_of_conduction_states_at_300_K_per_cm3": 2e+20, "conduction_bottom_at": "near k = (−0.23, 0.41, 0.46)", "distance_to_the_next_conduction_band_eV": 0.09, "hole_mass_mₑ": 14, "hole_masses_by_direction_mₑ": {"at 15° from [1−1−1]": 7.8, "at 30° from [110]": 18, "at 6° from [1−11]": 29}, "hole_density_of_states_mass_mₑ": 8.7, "effective_density_of_valence_states_at_300_K_per_cm3": 6.4e+20, "valence_top_at": "Γ", "distance_to_the_next_valence_band_eV": 0.0}, "ground_state": {"method": "r²SCAN+rVV10", "program": "dft", "energy_above_hull_meV_per_atom": 217, "magnetic_order": "none"}, "notes_on_the_results": {"notes": ["The remaining notes are on the crystal's structure and ground state.", "Its volume ends 8% smaller than in the measured structure from which it began. The calculation leaves out thermal and zero-point expansion."], "on_the_method": {"known_error": "We have no test on crystals of molecules or on bands as narrow as its holes', whose masses depend strongly on the functional, and whose real carriers often hop as small polarons."}}, "run_times": {"this_property": ["r²SCAN+rVV10 single point with band energies, 6 runs (80 atoms, 18 k-points): from 15 s (bands at 1 k-point) to 2.1 min (bands at 320 k-points) on 16 vCPUs, summing to 6.5 min.", "BoltzTraP2, band interpolation and Boltzmann transport (80 atoms, 8 bands, 558 irreducible k-points): 8 s on 4 vCPUs (Intel Xeon).", "Together these used 1.7 vCPU-hours."]}}